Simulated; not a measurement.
{"material": "amorphous SiO₂/largely crystalline HfO₂ with an oxide layer of 50% Nd and 50% Sc", "family": "dipole layers between amorphous silica and largely crystalline hafnia", "design": {"dopant": "Sc", "codopant": "Nd", "share": 50}, "added_cations_1e14_per_cm2": {"Nd": 3.63, "Sc": 3.63}, "method": "Learned potentials made this structure. NEP89 quenched the two films, and PET-MAD relaxed them, and then, with every mass set to 25 u, melted the middle of the stack at 5000 K, held it at 3200 K for 4.5 ps, cooled it to 1400 K in 9 ps and then to 100 K, and relaxed it. r²SCAN in our DFT code at 500 eV (PAW, Γ point, dipole correction) then relaxed it for up to 12 steps, towards 0.12 eV/Å. Atoms tagged 0 stayed where the potentials put them, and those tagged 2 moved as one body. The undoped stacks' and crystalline oxides' values were calculated beforehand in our DFT code, with the same PAW files. A threshold shift is the vacuum step of a blank, which is the same stack with a layer of HfO₂, less this stack's. The learned potential is poor for open 4f shells, so it melted La in place of Nd, and only the DFT relaxation tells the two apart. There Nd is trivalent, with its 4f electrons held in the core, so their levels are left out of the gap.", "check_against_measurements": "This method missed its check: for six elements, differences between mean shifts were 0.32 V off, where 0.25 was allowed and predicting no change gives 0.44. That supports a large change's direction, and not its size. The other quantities are unchecked. No measured shift was compared for Nd. Measured with Sc alone, in other stacks: −0.05 V for a whole film of its oxide, with fixed charge taken out (Adachi et al., ECS Transactions 11(4), 157, 2007).", "limits": "There is no silicon channel, gate metal or fixed charge, and the layer was put at the interface by hand. The potentials have no explicit long-range electrostatics. PET-MAD's energies favour large dipoles more than r²SCAN's do, so it probably exaggerates differences between layers. The slab's free faces can set its gap. The melt's height is fixed by an assumed volume for each oxide, which the added thickness mostly repeats.", "note": "This is one small glass. Its step scatters from glass to glass by 0.6 to 1.2 V, depending on the layer, so only the mean of many is a prediction. A state's shares are as our DFT code divides it among the atoms, and another division would give other shares.", "caution": "Some of these results are doubtful; see the notes after them.", "zero_of_the_shifts": "The blank only adds HfO₂ to HfO₂, which should shift nothing, yet its vacuum step lies 0.26 ± 0.05 V from that of the stack with no layer, for an unknown cause. So the zero of these shifts is unsure by about that much, and those from the blank were mostly more negative than the measured ones.", "threshold_shift_of_all_cells_V": {"mean": -0.433, "standard_error": 0.063, "cells": 128, "mean_from_the_stack_with_no_layer": -0.168}, "r2SCAN": {"vacuum_step_hafnia_less_silica_eV": -0.615, "slab_gap_eV": 4.333, "highest_filled_state_shares": {"O": 0.94, "Si": 0.0, "Hf": 0.05, "Nd": 0.0, "Sc": 0.01}, "lowest_empty_state_shares": {"O": 0.56, "Si": 0.06, "Hf": 0.26, "Nd": 0.08, "Sc": 0.05}, "threshold_shift_V": -0.91, "largest_force_left_eV_per_angstrom": 1.122, "dopants": {"Nd": {"effective_coordination_number": 5.31, "oxygen_bond_angstrom": 2.377, "share_of_its_oxygens_on_Si": 0.55, "share_of_its_oxygens_on_Hf": 0.45}, "Sc": {"effective_coordination_number": 5.09, "oxygen_bond_angstrom": 2.078, "share_of_its_oxygens_on_Si": 0.24, "share_of_its_oxygens_on_Hf": 0.65}}, "Si_O_Si_bridges": 44, "oxygens_on_one_Si": 9, "O_O_bonds": 0}, "structure_from_the_learned_potentials": {"cell_angstrom": [10.5, 10.5, 29.0], "elements": "O Si Si O O O Si O O O O Si O Si Si O Si Si O O O Si Si O O O O O O O O O Si O O O Si Si O O O Si O O O O Si O Si O Si O O O O Si O O Si Si O O Si Si O O Si O Si O O O Hf O O Hf O O Hf O O O Hf Hf Hf O O Hf O O Hf O O Hf O O O Hf O O O O O O Hf Hf O O O O O O O O O O O Hf Hf O O O O O O Hf Hf O O Hf O O Hf Hf Hf O O O O Hf O Hf Hf Hf O O O Nd Sc O Nd O O O O O Sc Nd O Nd O Sc O Sc", "tags": "11011110011110101111101110110111100101000000001100000110011111001001000012212211222112212211122211111112211121121222122111212212221122222111122111111111111111111111", "positions_angstrom": [[1.59, 2.728, 9.844], [0.248, 9.584, 9.003], [0.545, 3.571, 8.969], [0.484, 2.849, 12.341], [10.429, 4.564, 10.032], [8.988, 10.395, 12.22], [4.978, 10.322, 12.681], [4.433, 6.752, 5.382], [5.133, 9.379, 5.878], [7.335, 9.751, 10.046], [4.868, 5.476, 9.637], [9.445, 3.398, 12.517], [10.241, 8.88, 14.163], [8.955, 9.348, 7.018], [2.148, 7.226, 10.993], [5.259, 4.156, 5.438], [9.874, 5.803, 10.865], [6.954, 7.891, 13.179], [0.583, 6.824, 11.225], [5.035, 10.438, 10.993], [8.681, 2.604, 11.308], [8.358, 6.497, 8.272], [1.894, 10.241, 11.148], [5.287, 1.19, 13.581], [2.929, 3.543, 12.187], [4.256, 7.725, 7.819], [8.83, 6.502, 9.825], [9.354, 5.042, 12.228], [6.817, 6.023, 8.196], [3.649, 9.716, 13.355], [5.942, 6.728, 12.875], [7.534, 7.725, 14.7], [6.045, 0.226, 9.7], [9.848, 2.943, 7.995], [9.446, 10.3, 8.232], [2.906, 6.769, 12.327], [4.066, 5.213, 5.816], [1.853, 2.644, 11.45], [5.896, 3.523, 7.848], [5.955, 1.586, 5.923], [10.474, 4.151, 5.705], [6.244, 3.152, 6.302], [1.408, 8.662, 8.055], [2.59, 8.597, 5.815], [10.284, 9.016, 6.093], [8.441, 7.936, 7.592], [7.153, 2.865, 10.907], [2.545, 1.152, 11.629], [6.064, 0.06, 6.536], [7.864, 3.404, 6.116], [1.165, 8.214, 6.522], [2.559, 4.74, 5.368], [1.379, 4.453, 7.871], [6.565, 1.737, 9.921], [2.521, 8.8, 10.746], [1.242, 4.994, 6.32], [0.971, 6.608, 6.351], [2.621, 6.502, 9.605], [10.217, 10.272, 13.318], [8.54, 9.286, 11.081], [6.233, 9.377, 13.188], [7.113, 4.246, 10.055], [9.262, 3.897, 6.78], [3.867, 6.323, 8.609], [1.136, 0.173, 9.768], [5.434, 0.229, 8.036], [4.122, 8.143, 6.221], [9.861, 8.889, 10.194], [6.134, 4.733, 8.909], [9.126, 5.378, 7.422], [7.634, 10.082, 6.379], [3.843, 5.244, 7.415], [3.8, 1.893, 17.923], [5.568, 7.632, 21.815], [5.567, 10.355, 21.622], [1.942, 4.899, 19.589], [9.068, 7.631, 21.814], [7.32, 5.145, 23.576], [0.348, 7.62, 18.241], [0.088, 3.211, 16.507], [9.07, 10.354, 21.622], [0.317, 2.704, 23.626], [9.068, 3.852, 23.203], [8.991, 5.207, 19.465], [0.505, 2.213, 18.382], [3.817, 5.146, 23.577], [9.066, 2.381, 21.814], [3.957, 7.489, 18.021], [3.817, 7.954, 23.628], [7.318, 2.704, 23.632], [9.029, 10.191, 19.441], [1.934, 0.8, 17.952], [9.612, 5.924, 17.702], [9.069, 9.101, 23.205], [0.318, 7.953, 23.628], [0.319, 10.396, 23.579], [1.897, 5.796, 17.756], [5.714, 4.97, 19.368], [2.061, 5.322, 14.95], [3.724, 7.272, 15.949], [7.274, 6.222, 19.989], [7.123, 2.218, 16.024], [2.39, 3.135, 18.927], [0.317, 5.146, 23.577], [2.069, 3.851, 23.203], [5.664, 9.92, 19.504], [3.898, 8.817, 19.716], [7.374, 1.102, 19.951], [7.318, 10.394, 23.579], [3.78, 5.999, 19.842], [5.654, 0.733, 17.938], [9.07, 5.105, 21.619], [6.281, 3.229, 12.193], [2.069, 10.354, 21.622], [5.569, 5.106, 21.62], [5.569, 2.38, 21.816], [7.433, 9.073, 19.649], [5.569, 3.852, 23.203], [7.318, 6.516, 22.103], [5.219, 3.151, 18.745], [0.37, 6.37, 19.955], [0.301, 9.051, 19.715], [2.069, 2.38, 21.814], [7.587, 4.002, 18.81], [3.818, 2.704, 23.629], [3.818, 1.265, 22.105], [0.658, 5.182, 16.32], [7.319, 7.953, 23.63], [2.067, 5.105, 21.62], [2.068, 9.101, 23.204], [3.79, 0.894, 19.879], [5.471, 8.692, 17.708], [0.317, 6.516, 22.102], [5.569, 9.102, 23.205], [0.317, 1.265, 22.103], [2.068, 7.632, 21.812], [3.818, 10.395, 23.58], [2.131, 8.5, 17.96], [8.271, 10.309, 15.558], [2.174, 9.991, 19.526], [9.161, 1.289, 17.882], [7.317, 1.266, 22.105], [3.818, 6.516, 22.102], [9.06, 8.502, 15.698], [8.081, 8.01, 11.984], [0.316, 7.241, 15.998], [0.999, 9.866, 12.414], [5.797, 10.087, 15.828], [3.948, 5.109, 15.946], [4.946, 4.089, 14.477], [2.967, 2.085, 14.518], [3.257, 3.313, 16.481], [9.345, 8.866, 17.678], [3.887, 0.837, 16.068], [0.056, 3.864, 19.465], [5.059, 5.731, 17.636], [9.104, 1.716, 15.675], [4.645, 5.078, 12.242], [0.014, 0.98, 14.331], [2.219, 7.872, 14.368], [8.676, 3.071, 13.919], [6.476, 2.815, 14.192], [0.285, 1.056, 20.014], [7.093, 2.169, 18.221]]}, "structure_after_r2SCAN": {"cell_angstrom": [10.5, 10.5, 29.0], "elements": "O Si Si O O O Si O O O O Si O Si Si O Si Si O O O Si Si O O O O O O O O O Si O O O Si Si O O O Si O O O O Si O Si O Si O O O O Si O O Si Si O O Si Si O O Si O Si O O O Hf O O Hf O O Hf O O O Hf Hf Hf O O Hf O O Hf O O Hf O O O Hf O O O O O O Hf Hf O O O O O O O O O O O Hf Hf O O O O O O Hf Hf O O Hf O O Hf Hf Hf O O O O Hf O Hf Hf Hf O O O Nd Sc O Nd O O O O O Sc Nd O Nd O Sc O Sc", "tags": "11011110011110101111101110110111100101000000001100000110011111001001000012212211222112212211122211111112211121121222122111212212221122222111122111111111111111111111", "positions_angstrom": [[1.445, 2.524, 9.782], [0.282, 9.565, 9.035], [0.545, 3.571, 8.969], [0.445, 2.84, 12.443], [10.49, 4.543, 10.08], [8.956, 10.29, 12.055], [4.816, 10.368, 12.393], [4.433, 6.752, 5.382], [5.133, 9.379, 5.878], [7.25, 9.642, 9.945], [4.859, 5.457, 9.621], [9.391, 3.342, 12.504], [9.964, 8.503, 13.93], [8.955, 9.348, 7.018], [2.146, 7.061, 10.927], [5.259, 4.156, 5.438], [9.858, 5.762, 10.884], [6.668, 7.814, 12.805], [0.563, 6.764, 11.31], [4.956, 10.621, 10.772], [8.737, 2.566, 11.227], [8.358, 6.497, 8.272], [2.082, 10.012, 11.346], [5.047, 1.057, 13.5], [2.867, 3.646, 11.79], [4.256, 7.725, 7.819], [8.834, 6.433, 9.817], [9.26, 4.991, 12.22], [6.817, 6.023, 8.196], [3.32, 9.808, 12.691], [5.674, 6.829, 12.153], [7.019, 7.5, 14.379], [6.076, 0.23, 9.576], [9.848, 2.943, 7.995], [9.446, 10.3, 8.232], [2.924, 6.517, 12.212], [4.066, 5.213, 5.816], [1.716, 2.618, 11.396], [5.896, 3.523, 7.848], [5.955, 1.586, 5.923], [10.474, 4.151, 5.705], [6.244, 3.152, 6.302], [1.408, 8.662, 8.055], [2.59, 8.597, 5.815], [10.284, 9.016, 6.093], [8.441, 7.936, 7.592], [7.214, 2.776, 10.792], [2.297, 1.139, 11.795], [6.064, 0.06, 6.536], [7.864, 3.404, 6.116], [1.165, 8.214, 6.522], [2.559, 4.74, 5.368], [1.379, 4.453, 7.871], [6.777, 1.675, 9.721], [2.564, 8.59, 10.632], [1.242, 4.994, 6.32], [0.971, 6.608, 6.351], [2.546, 6.361, 9.512], [10.098, 9.925, 13.156], [8.482, 9.182, 10.926], [5.973, 9.32, 12.915], [7.087, 4.224, 10.068], [9.262, 3.897, 6.78], [3.867, 6.323, 8.609], [1.208, -0.022, 9.971], [5.434, 0.229, 8.036], [4.122, 8.143, 6.221], [9.802, 8.761, 10.083], [6.134, 4.733, 8.909], [9.126, 5.378, 7.422], [7.634, 10.082, 6.379], [3.843, 5.244, 7.415], [3.502, 1.345, 17.475], [5.254, 7.042, 21.398], [5.253, 9.766, 21.205], [1.643, 4.382, 19.156], [8.753, 7.042, 21.397], [7.005, 4.556, 23.16], [0.046, 7.076, 17.849], [-0.107, 2.645, 16.203], [8.756, 9.765, 21.205], [0.003, 2.115, 23.21], [8.753, 3.263, 22.786], [8.68, 4.661, 19.078], [0.213, 1.693, 18.068], [3.502, 4.557, 23.16], [8.752, 1.792, 21.397], [3.7, 7.043, 17.569], [3.503, 7.365, 23.212], [7.003, 2.114, 23.215], [8.721, 9.629, 19.04], [1.608, 0.29, 17.545], [9.258, 5.378, 17.313], [8.755, 8.512, 22.788], [0.004, 7.364, 23.211], [0.004, 9.807, 23.162], [1.471, 5.284, 17.338], [5.398, 4.453, 18.975], [1.678, 4.853, 14.603], [3.37, 6.766, 15.553], [6.971, 5.677, 19.587], [6.87, 1.779, 15.744], [2.094, 2.646, 18.393], [0.002, 4.557, 23.16], [1.754, 3.262, 22.786], [5.371, 9.405, 19.078], [3.609, 8.292, 19.279], [7.047, 0.531, 19.548], [7.003, 9.805, 23.162], [3.459, 5.437, 19.453], [5.355, 0.269, 17.514], [8.755, 4.516, 21.202], [6.238, 2.94, 12.05], [1.754, 9.765, 21.205], [5.254, 4.516, 21.204], [5.254, 1.791, 21.399], [7.116, 8.522, 19.219], [5.254, 3.263, 22.787], [7.003, 5.927, 21.686], [4.904, 2.631, 18.387], [0.057, 5.826, 19.541], [-0.012, 8.486, 19.302], [1.754, 1.791, 21.397], [7.274, 3.49, 18.407], [3.504, 2.115, 23.213], [3.503, 0.676, 21.688], [0.231, 4.651, 15.924], [7.004, 7.364, 23.214], [1.753, 4.516, 21.203], [1.754, 8.512, 22.787], [3.474, 0.353, 19.447], [5.191, 8.251, 17.218], [0.003, 5.926, 21.686], [5.254, 8.513, 22.788], [0.002, 0.676, 21.687], [1.753, 7.043, 21.395], [3.503, 9.806, 23.163], [1.812, 7.965, 17.545], [8.065, 9.914, 15.199], [1.86, 9.444, 19.104], [8.854, 0.792, 17.53], [7.003, 0.677, 21.688], [3.503, 5.927, 21.686], [8.682, 8.044, 15.35], [8.001, 7.955, 11.874], [-0.133, 6.696, 15.576], [0.956, 9.502, 12.391], [5.593, 9.762, 15.454], [3.671, 4.646, 15.568], [5.095, 4.266, 14.244], [2.431, 1.252, 14.247], [3.236, 2.693, 15.895], [9.026, 8.36, 17.278], [3.474, 0.031, 15.749], [-0.24, 3.32, 19.14], [4.73, 5.248, 17.258], [8.838, 1.304, 15.438], [4.704, 4.884, 12.025], [-0.049, 0.582, 14.222], [1.709, 7.177, 14.111], [8.587, 2.94, 13.863], [6.272, 2.702, 14.075], [-0.01, 0.466, 19.613], [6.78, 1.665, 17.885]]}, "notes_on_the_results": {"known_limit": "Where our DFT code holds a lanthanide's 4f shell in the core, it uses pslibrary's PAW files with an added f projector. That projector was set by agreement with VASP, so a repeat in VASP isn't wholly independent. "}, "run_times": ["melt and quench of 2 cells with the learned potential PET-MAD, 64 runs (164 atoms): 2,202 to 6,378 s each on 4 vCPUs (AMD EPYC, Intel Xeon).", "r²SCAN relaxation in our DFT code, 128 runs (164 atoms): 132 to 704 s each on 16 vCPUs (AMD EPYC, Intel Xeon).", "HSE06 single point in our DFT code, 4 runs (164 atoms): 435 to 778 s each on 16 vCPUs (AMD EPYC)."]}